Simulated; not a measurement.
{"formula": "Na2NiSeS", "space_group": "Cmc2_1", "property": "band gap", "method": {"name": "HSE06, without phonons or spin–orbit coupling, but for the values that name the coupling", "program": "dft", "known_error": "In our tests on eight compounds of Cr, Fe, Co or Ni without moments, HSE06's gap was always wider than the measured one, by 0.5 to 2.3 eV, about as much as it lay above plain r²SCAN's."}, "notes": ["HSE06's band edges were sought on its k-mesh, at points where the ground state's bands lie at or near their edges, and where its own levels pointed to a narrower gap. So a place that symmetry doesn't fix is usually taken from those bands, and is only rough.", "Coordinates of k are in the reciprocal axes of the conventional cell."], "values": {"band_gap_eV": 2.16, "gap_type": "indirect", "valence_top_at": "zone-boundary point k = (0, 1, 0)", "conduction_bottom_at": "near k = (0.25, 0.25, 0)", "least_direct_gap_eV": 2.66, "least_direct_gap_at": "near k = (0.2, 1, 0)", "band_gap_with_spin_orbit_eV": 2.13}, "structure": {"cell": {"a": 3.436, "b": 10.611, "c": 10.883}, "sites": [["Na", "4a", 0, 0.0628, 0], ["Na", "4a", 0, 0.3292, 0.2148], ["Ni", "4a", 0, 0.3721, 0.8622], ["Se", "4a", 0, 0.2159, 0.4801], ["S", "4a", 0, 0.0475, 0.2571]], "relaxed_in": "r²SCAN", "starting_structure": "a calculated one, made by putting other elements into a structure from the Materials Project or the Crystallography Open Database and relaxing it with the learned potential PET-OMat"}, "ground_state": {"method": "r²SCAN", "program": "dft", "energy_above_hull_meV_per_atom": 36, "band_gap_eV": 0.81, "magnetic_order": "none"}, "notes_on_the_results": {"notes": ["The gap with spin–orbit coupling is HSE06's, less the 0.03 eV that the coupling takes from the gap in r²SCAN on this structure."]}, "run_times": {"this_property": ["HSE06 single point with band energies, 2 runs (10 atoms, 96 k-points): 31 s (bands at 1 k-point) and 81 s (bands at 3 k-points) on 16 vCPUs (Intel Xeon).", "r²SCAN+SOC single point with band energies (10 atoms, 80 k-points, with a search for the band edges over many further k-points): 23 s on 16 vCPUs (Intel Xeon).", "Together these used 36 vCPU-minutes.", "Of these, the runs added for a study of the band edges with spin–orbit coupling (methods run: r²SCAN+SOC) used 6.1 vCPU-minutes.", "A calculation may also rest on runs that weren't added for it."]}}